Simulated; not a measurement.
{"formula": "Sr3Ga2P4", "space_group": "C2/c", "property": "point defect", "of": {"defect": "Ga on P's site", "site": ["P", "8f", 0.1194, 0.3231, 0.0224]}, "method": {"name": "HSE06 supercell at one k-point, with the atoms held where r²SCAN left them after a search in PBEsol, and corrected for its size", "program": "VASP 6.6.1, with our DFT code for the band gap and the permittivities, and pydefect 0.10.1 for the correction", "known_error": "This sort of defect wasn't checked systematically, but donors' levels deeper than 0.1 eV were 0.3 eV from measured ones on average, and anion vacancies' 0.5 eV."}, "notes": ["Each charge's spin was chosen at a k-point that splits degenerate levels, and in PBEsol unless another came close there, so a higher one may be the true one. Only the nearest neighbours are listed, so longer bonds may be left out.", "The remaining notes are on the crystal's structure and ground state.", "The gap in r²SCAN is typically 20 to 30% too narrow, by our tests."], "caution": "Some of these results are doubtful; see the notes after them.", "structure": {"cell": {"a": 13.201, "b": 10.219, "c": 6.661, "beta": 90.41}, "sites": [["Sr", "4e", 0, 0.1003, 0.25], ["Sr", "8f", 0.1235, 0.3712, 0.5393], ["Ga", "8f", 0.2037, 0.1205, 0.9174], ["P", "8f", 0.1194, 0.3231, 0.0224], ["P", "8f", 0.1581, 0.0817, 0.5757]], "relaxed_in": "r²SCAN", "starting_structure": "a calculated one from the Materials Project"}, "values": {"host_band_gap_eV": 1.77, "stable_charges": [2, 1, 0, -1, -2], "transition_levels": [{"charges": "+2/+1", "above_valence_band_eV": 0.2, "below_conduction_band_eV": 1.58}, {"charges": "+1/0", "above_valence_band_eV": 0.35, "below_conduction_band_eV": 1.43}, {"charges": "0/-1", "above_valence_band_eV": 0.7, "below_conduction_band_eV": 1.08}, {"charges": "-1/-2", "above_valence_band_eV": 1.45, "below_conduction_band_eV": 0.33}]}, "ground_state": {"method": "r²SCAN", "program": "our DFT code", "energy_above_hull_meV_per_atom": 0, "magnetic_order": "none"}, "notes_on_the_results": {"notes": ["Charges from +2 to −2 were calculated, in a supercell of 54 atoms whose images lie 10.2 Å apart. There, at one mean-value k-point, away from Γ, VASP relaxed 18 defect structures with PBEsol, and then, with r²SCAN, the best at each charge that the defect held. A relaxation stops, often at its first step in the second functional, once it is predicted to gain under 4 meV more in the first or 8 meV in the second, and that gain is counted. One that runs out of steps may have up to 50 meV left. The size correction (after Kumagai and Oba) uses a static permittivity of 14.8 to 18.5 by axis. Of two sites it is on the one that is lowest at a charge of −2, by 0.46 eV in PBEsol. Its other charges were started only there, and on another site its levels may differ.", "VASP then ran HSE06 on five of the defect's structures and on the perfect cell, with the atoms held. Those are the states that were stable in r²SCAN or might become so, and the hybrid hasn't tested any other charge. The valence-band top is the perfect cell's highest level, moved by r²SCAN's step from its k-point to the true top, and the gap of 1.8 eV is HSE06's by our DFT code.", "As the Fermi level rises through the gap, the defect's charge goes from +2 to +1, then 0, then −1, then −2. (+2/+1) lies 0.20 eV above the valence-band top and 1.58 eV below the conduction-band bottom. (+1/0) lies 0.35 eV above the valence-band top and 1.43 eV below the conduction-band bottom. (0/−1) lies 0.70 eV above the valence-band top and 1.08 eV below the conduction-band bottom. (−1/−2) lies 1.45 eV above the valence-band top and 0.33 eV below the conduction-band bottom.", "Counting from the valence-band top, the study from r²SCAN's energies, in the same gap, has (+2/+1) at 0.12 eV; (+1/0) at 0.36 eV; (0/−1) at 0.70 eV; (−1/−2) at 1.44 eV.", "At a charge of −2, it has 2 Ga at 2.47 Å and 5 Sr at 3.03 to 3.34 Å, where P had 2 Ga at 2.45 Å and 5 Sr at 3.13 to 3.48 Å. At a charge of −1, with one unpaired electron and 52% of the atoms' spin on one Ga, it has 2 Ga at 2.50 Å and 5 Sr at 3.12 to 3.48 Å, where P had 2 Ga at 2.45 Å and 5 Sr at 3.13 to 3.48 Å. At a charge of 0, with two unpaired electrons and 44% of the atoms' spin on one Ga, it has 2 Ga at 2.49 to 2.54 Å and 5 Sr at 3.18 to 3.53 Å, where P had 2 Ga at 2.45 Å and 5 Sr at 3.13 to 3.48 Å. At a charge of +1, with one unpaired electron and 51% of the atoms' spin on one Ga, it has 2 Ga at 2.48 to 2.51 Å and 4 Sr at 3.22 to 3.48 Å, where P had 2 Ga at 2.45 Å and 4 Sr at 3.13 to 3.27 Å. At a charge of +2, it has 2 Ga at 2.42 Å, 1 P at 2.82 Å and 2 Sr at 3.30 to 3.41 Å, where P had 2 Ga at 2.45 Å and 4 Sr at 3.13 to 3.27 Å (of which 2 Sr are now 3.85 to 3.92 Å away), and lies 0.6 Å off the site.", "That near the valence-band top, and at so high a charge, (+2/+1) may not lie in the gap at all, given the error of the correction for the cell's size.", "In r²SCAN another spin lay about as low at a charge of +1 and 0. The hybrid wasn't run with that spin, so such a charge may be more stable than it seems here.", "The charge +1 is stable by only 0.07 eV, which is within this method's error, so it may not be stable at all.", "The remaining notes are on the crystal's structure and ground state.", "Learned potentials relaxed some other structures of this formula and put them higher, and DFT didn't calculate them, so one may still be lower."]}, "run_times": {"this_property": ["Our DFT code, r²SCAN single point (18 atoms, 24 k-points): 11 s on 4 vCPUs (AMD EPYC).", "Our DFT code, HSE06 single point with band energies (18 atoms, 36 k-points, bands at 4 k-points): 2.8 min on 32 vCPUs (AMD EPYC).", "Our DFT code, r²SCAN single point with band energies (18 atoms, 50 k-points, bands at 4 k-points): 15 s on 4 vCPUs (AMD EPYC).", "Our DFT code, r²SCAN DFPT Γ-point phonons, permittivity and Born charges with their ground state (18 atoms, 32 k-points, further k-points of its own for the field's response): 2.4 min on 16 vCPUs (AMD EPYC).", "pydefect, finite-size charge corrections, 24 runs: 2 to 3 s each on 4 vCPUs (AMD EPYC), summing to 62 s.", "Its runs, timed or not, include those on the perfect crystal, and the semilocal search for the defect's structures."]}}